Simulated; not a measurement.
{"formula": "Sr5P4", "space_group": "Cmce", "property": "electric field gradients and quadrupole couplings", "method": {"name": "r²SCAN+rVV10", "program": "dft", "known_error": "In our tests on 74 crystals, 83 quadrupole couplings of various elements lay typically 10% from the measured ones, and within 25% four times in five, though small ones can be far off."}, "notes": ["The gradients are for atoms at rest. Vzz is the tensor's principal value of largest size. A coupling is the size of eQVzz/h, for the isotope's tabulated quadrupole moment Q (Stone, IAEA, INDC(NDS)-0833, 2021). A site's number counts its element's sites in the structure's order."], "caution": "The crystal's structure or ground state is in some doubt; see the notes after the results.", "values": {"sites": {"Sr1": {"Vzz_1e21_V_per_m2": -7.37, "asymmetry": 0.09, "Vzz_axis": "along a (towards a neighbouring P)", "isotope": "87Sr", "quadrupole_coupling_size_MHz": 54.4, "highest_NQR_line_MHz": 9.05}, "Sr2": {"Vzz_1e21_V_per_m2": -7.96, "asymmetry": 0.2, "Vzz_axis": "at 20° to its shortest bond (to P)", "isotope": "87Sr", "quadrupole_coupling_size_MHz": 58.7, "highest_NQR_line_MHz": 9.76}, "P1": {"Vzz_1e21_V_per_m2": -0.49, "asymmetry": 0.34}, "P2": {"Vzz_1e21_V_per_m2": 12.2, "asymmetry": 0.03}}}, "structure": {"cell": {"a": 15.725, "b": 7.917, "c": 7.963}, "sites": [["Sr", "4a", 0, 0, 0], ["Sr", "16g", 0.147, 0.1687, 0.3364], ["P", "8d", 0.1964, 0, 0], ["P", "8f", 0, 0.103, 0.6025]], "relaxed_in": "r²SCAN+rVV10", "starting_structure": "a guess, made by putting other elements into another crystal's structure, and relaxing or resizing it with learned potentials"}, "ground_state": {"method": "r²SCAN+rVV10", "program": "dft", "energy_above_hull_meV_per_atom": 0, "magnetic_order": "none"}, "notes_on_the_results": {"notes": ["The remaining notes are on the crystal's structure and ground state.", "The crystal's relaxation began in space group Pnma with 36 atoms in the primitive cell, and ended within 0.03 Å of the higher symmetry of space group Cmce.", "At its size, the gap in r²SCAN+rVV10 is typically 20 to 40% too narrow, by our tests, and can be under half the real one."]}, "run_times": {"this_property": ["r²SCAN+rVV10 single point with electric field gradients (18 atoms, 90 k-points): 9 s on 16 vCPUs (AMD EPYC)."]}}